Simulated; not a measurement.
{"formula": "Sc3IrGa5", "space_group": "P-62m", "property": "optical response and colour of a metal", "method": {"name": "r²SCAN", "program": "dft", "known_error": "In our tests on 21 metals, its reflectance near 633 nm missed the measured one by 4 percentage points in the median, but by 19 to 28 in copper, TiN and AuAl₂, and in an earlier test by 38 in VN."}, "notes": ["The spectrum is that of independent particles, without local fields or spin–orbit coupling. The free electrons' damping isn't calculated, but taken as 0.1 eV. The transitions between bands are smeared by 0.1 eV, and their lifetimes, which would smooth peaks and dips, are left out.", "A reflectance is a flat surface's at normal incidence, and the colour is that of its mirror reflection in daylight. They and ε are means over polarisations. The film is free-standing and has that mean ε, and the sunlight is AM1.5G. The sphere is far smaller than the wavelength, and a value for a range is a mean over photon energy.", "The lowest plasmon is taken as the first energy at which ε₁ rises through zero with an ε₂ under 2, or under 5 if that zero is sharp. The strongest peak of energy loss can lie far higher. Over 8 eV ε₁ often grazes zero, so the plasmon can be many eV wide, and another zero could have counted. Its energy hasn't been tested against measurement."], "values": {"unscreened_plasma_energy_of_free_electrons_eV": 3.2, "polarisation_of_plasmon_and_onset": "none, as they are those of the mean ε", "lowest_plasmon_eV": 15.27, "interband_onset_eV": null, "reflectance_percent": {"450 nm": 50, "550 nm": 55, "633 nm": 49, "650 nm": 49}, "permittivity_at_633_nm": {"ε1": 12, "ε2": 20}, "interband_ε2": {"0.5 eV": 50, "0.75 eV": 32, "1 eV": 29, "1.25 eV": 22, "1.5 eV": 17, "2 eV": 21, "3 eV": 16, "5 eV": 11}, "colour_CIELAB": {"L*": 78, "a*": -4, "b*": 3, "C*": 5}, "sunlight_absorbed_by_an_opaque_piece_percent": 48, "daylight_through_a_10_nm_film_percent": 19, "width_of_hyperbolic_range_eV": 0.0, "absorption_of_a_small_sphere_in_water_um2_per_um3": {"400 to 700 nm": 11, "700 to 1350 nm": 5.6}, "mean_interband_ε2_from_800_to_2500_nm": 28}, "structure": {"cell": {"a": 6.633, "c": 4.1}, "sites": [["Sc", "3f", 0.416, 0, 0], ["Ir", "1a", 0, 0, 0], ["Ga", "2d", "1/3", "2/3", 0.5], ["Ga", "3g", 0.7574, 0, 0.5]], "relaxed_in": "r²SCAN", "starting_structure": "a guess, made by putting other elements into another crystal's structure, and relaxing or resizing it with learned potentials"}, "ground_state": {"method": "r²SCAN", "program": "dft", "energy_above_hull_meV_per_atom": 0, "magnetic_order": "none"}, "notes_on_the_results": {"notes": ["The mean ε₁ first rises through zero at 0.74 eV, but with an ε₂ of 35 that is too damped to count as a plasmon. The lowest zero that is sharp, or has little loss, is the plasmon at 15.27 eV.", "Up to 8 eV, the mean ε₂ of the transitions between bands has local peaks of 51 at 0.5 eV and 25 at 2.2 eV. It is already over 1 at 0.3 eV, the lowest energy that is looked at, so no onset is given. A clear window, in which it stays under 1 just above the plasmon, is looked for only where the plasmon lies under 5 eV.", "At 633 nm, depending on the polarisation, it reflects 52% across c and 45% along c, a contrast of 7 points.", "Between 0.5 and 5 eV, a small sphere of it in water absorbs with its most prominent peak at 1.36 eV, where its cross-section for each volume is 7.0 μm² per μm³ and ε is 3.2 + 10i for the polarisation that absorbs most. By 5 eV that cross-section has risen further, to 49. The sphere's plasmon needs ε₁ near −3.5 and a small ε₂.", "From 0.39 eV to 1.25 eV, ε₁ is negative for one polarisation and positive for another, and that is the widest of several such stretches. But to count as hyperbolic it has to be larger in size than ε₂ in both, and no such range is 0.05 eV wide. Within that stretch it comes nearest at 0.81 eV, where ε is 5.9 + 34i across c and −4.4 + 26i along c."]}, "run_times": {"this_property": ["r²SCAN single point with independent-particle optics (9 atoms, 539 k-points, 125 bands, k·p interpolation between the k-points): 84 s on 4 vCPUs (Intel Xeon)."]}}